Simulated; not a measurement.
{"formula": "NdMg5Ni", "space_group": "Cmcm", "property": "electric field gradients and quadrupole couplings", "method": {"name": "r²SCAN", "program": "our DFT code", "known_error": "In our tests on 74 crystals, 83 quadrupole couplings of various elements lay typically 10% from the measured ones, and within 25% four times in five, though small ones can be far off."}, "notes": ["The gradients are for atoms at rest. Vzz is the tensor's principal value of largest size. A coupling is the size of eQVzz/h, for the isotope's tabulated quadrupole moment Q (Stone, IAEA, INDC(NDS)-0833, 2021). A site's number counts its element's sites in the structure's order.", "The gradient at Ni is less sure than the known error says. In our repeats of gradients over 0.3 × 10²¹ V/m² that passed our other checks, our DFT code's and VASP's sizes differed by over a quarter at 17 of 48 sites of Ni and 12 of 44 of Ir, against 4% of all others.", "In our tests on five metals of lanthanides with 4f in the core, each relaxed in both codes, our DFT code's and VASP's gradients at atoms other than the lanthanide and Pt differed by up to a quarter, and small ones and their asymmetries by more.", "Any hyperfine field from the 4f moments of Nd is left out.", "The remaining notes are on the crystal's structure and ground state.", "Nd is calculated as trivalent, with its 4f electrons held in the core, so their moment and levels are left out. Its PAW file is pslibrary's, regenerated with an added f projector that was set by agreement with VASP."], "caution": "Some of these results are doubtful; see the notes after them.", "values": {"sites": {"Nd": {"Vzz_1e21_V_per_m2": null}, "Mg1": {"Vzz_1e21_V_per_m2": -0.31, "asymmetry": 0.73, "Vzz_axis": "at 62° to its shortest bond (to Mg)", "isotope": "25Mg", "quadrupole_coupling_size_MHz": 1.48, "highest_NQR_line_MHz": 0.41}, "Mg2": {"Vzz_1e21_V_per_m2": -0.65, "asymmetry": 0.18, "Vzz_axis": "towards a neighbouring Ni", "isotope": "25Mg", "quadrupole_coupling_size_MHz": 3.11, "highest_NQR_line_MHz": 0.927}, "Mg3": {"Vzz_1e21_V_per_m2": -0.86, "asymmetry": 0.6, "Vzz_axis": "along a", "isotope": "25Mg", "quadrupole_coupling_size_MHz": 4.15, "highest_NQR_line_MHz": 1.17}, "Ni": {"Vzz_1e21_V_per_m2": 3.87, "asymmetry": 0.38, "isotope": "61Ni", "quadrupole_coupling_size_MHz": 15.1, "highest_NQR_line_MHz": 7.75}}}, "structure": {"cell": {"a": 4.529, "b": 9.937, "c": 13.605}, "sites": [["Nd", "4c", 0, 0.1106, 0.25], ["Mg", "4a", 0, 0, 0], ["Mg", "8f", 0, 0.2905, 0.5762], ["Mg", "8f", 0, 0.4043, 0.1407], ["Ni", "4c", 0, 0.83, 0.25]], "relaxed_in": "r²SCAN", "starting_structure": "a measured one from the Crystallography Open Database"}, "ground_state": {"method": "r²SCAN", "program": "our DFT code", "energy_above_hull_meV_per_atom": 7, "magnetic_order_without_4f_moments": "none"}, "notes_on_the_results": {"notes": ["In 10²¹ V/m², Vzz comes out as +6.51 (asymmetry 0.92) at Nd. That isn't given as a value, since the 4f electrons are frozen as a round shell, which leaves out their own gradient.", "At Mg1, a coarser mesh of k-points changes the gradient by 7%.", "At Ni, a coarser mesh of k-points may change the gradient by up to a quarter, or by 0.04 × 10²¹ V/m² where it is small.", "Where the asymmetry is near 1, Vzz's sign and axis say little."]}, "run_times": {"this_property": ["Our DFT code, r²SCAN single point with electric field gradients, 2 runs (14 atoms): 11 s (288 k-points) and 24 s (768 k-points) on 16 vCPUs (AMD EPYC)."]}}